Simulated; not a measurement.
{"step": "HfI* → Hf* + I*", "face": "HfSi(210)", "about": "Part of a network of reactions for the thermal atomic layer deposition of HfSi on itself. The slab was cut from the crystal at rev-vdW-DF2's lattice (a = 6.878, b = 3.778, c = 5.234 Å), and is 6.0 Å thick, with its lowest 42% of atoms held and Si outermost. In rev-vdW-DF2 it had the lowest surface energy of 39 endings of 9 low-index faces that aren't polar, each in its smallest cell, at chemical potentials midway between those of the film's equilibria with its two neighbouring solids. In rev-vdW-DF2's tests of this slab with Cl, CO and an adatom, a finer k-mesh than the energies' moved an energy of adsorption by up to 0.004 eV (0.2%), a wider cell (where the site was the same) by 0.009 eV (0.5%), and more held layers by 0.07 eV (4.1%), where the percentages are of those energies' mean size.", "method": "Plane-wave PAW DFT in our DFT code. rev-vdW-DF2 made the structures and vibrations, from starts that learned potentials proposed, and r²SCAN+rVV10, optB88-vdW and RPBE are single points on those structures. optB88-vdW is close kin to rev-vdW-DF2, so their agreement shows little, and RPBE has no dispersion, so it binds large fragments too weakly. A star marks what is adsorbed. Each fragment is alone in its cell on a clean face, where a film that grows is crowded and rough. Energies are electronic, with no zero-point energy unless they say so. The slab is Hf24Si24, with its lowest 20 atoms held, in a cell of 1.07 nm² by 22.5 Å, with a dipole correction. Its k-mesh is 2×2 shifted for structures and 3×3 for energies, which are extrapolated from a Gaussian smearing of 0.2 eV. Each energy had a search for lower electronic states. rev-vdW-DF2's also tested for a magnet, and the other methods have spin only where it found one. Wavenumbers are with the slab held still, so by the reduced mass the stretch of a bond to one of its atoms is too low, by up to about half where that atom is much the lighter. Reactants and products are each at their lowest found, and apart, from runs that aren't among those timed here. Atoms count as bonded within 1.22 times the sum of their covalent radii plus 0.1 Å, and hollows of different stacking aren't told apart.", "search": "The learned potential PET-MAD began 18 scans and 40 guesses with the bonds half made, and refined the lowest, which it also tried at 24 other places. Another learned potential climbed from 32 copies of the lowest tops. DFT tried 3 of the lowest paths, and a lower one may exist. Moves between sites and conformers are taken to be faster than the step. One calculator jumped between all these structures, which is the likely cause of any warning on its trajectory's energy.", "known_errors": ["Against 15 barriers of small molecules on Ru, Rh, Ir and NiAl, derived from measurements (three are those of functionals that match molecular beams, one of them RPBE), the mean absolute error was 0.41 eV (46% of the mean size) in rev-vdW-DF2, 0.50 (55%) in r²SCAN+rVV10, 0.35 (39%) in optB88-vdW and 0.16 (18%) in RPBE. On average rev-vdW-DF2 put the 7 from the gas 0.56 eV (77%) too low, the 5 splittings on the surface 0.29 eV (31%) too low and the 3 recombinations 0.28 eV (22%) too high. In rev-vdW-DF2, 29 differences between them of over 0.2 eV (0.87 on average) were 58% off, and 86% had the right sign. So rev-vdW-DF2 missed our pass mark (0.2 eV and 25%, with differences under 50% off and 85% right in sign). RPBE met it. Trends between faces are barely tested. No measured case had a halogen, a precursor or a large ligand, or was on Mo or a silicide.", "In all 26 whole reactions that were checked against tabulated enthalpies (of metal halides, carbonyls and RuO₄), all four methods put the way from the gaseous precursor to the film too far uphill, by a mean 1.6 to 1.9 eV a molecule (47% to 57% of the mean size). Their spread doesn't show this error, and how it's shared among the steps is unknown.", "A random 162 steps were searched again on PET-MAD alone, about three times as hard and from another seed. In rev-vdW-DF2 its top was over 0.1 eV lower (about 14% of a typical barrier) in 24, and that much higher in 11. Only 10 of the lower ones were converged saddles that lead to the products, and those were at most 0.5 eV lower.", "As a test of the program alone, VASP made r²SCAN+rVV10 single points on the same structures for 1099 steps of smaller fragments without spin. Its barriers differed from our DFT code's by a mean 0.004 eV (0.6% of their mean size), and by at most 0.03."], "outcome": "The top is a saddle that was converged on DFT's forces, with a negative curvature along its mode. DFT relaxations from its two sides gave the structures before and after it. Those could stop at 0.05 eV/Å, so either may be a shelf and no true minimum.", "top_above_the_reactants_eV": {"rev-vdW-DF2": 0.85, "r²SCAN+rVV10": 1.0, "optB88-vdW": 0.84, "RPBE": 0.91, "range": "0.16 eV, 18% of their mean size (0.16 eV without RPBE)"}, "reaction_energy_eV": {"rev-vdW-DF2": 0.97, "r²SCAN+rVV10": 1.16, "optB88-vdW": 0.95, "RPBE": 0.98, "range": "0.21 eV, 21% of their mean size (0.21 eV without RPBE)", "signs": "agree"}, "rates": {"about": "By transition-state theory, at kT/h over the highest in free energy of the top and the two sides, with no tunnelling, diffusion or count of equivalent paths. Where two fragments meet, a constant is per site, and is to be multiplied by both coverages. The adsorbate's atoms vibrate harmonically on a rigid slab, with imaginary modes and those under 50 cm⁻¹ raised to that, which understates the entropy of what is loosely bound.", "°C": [200, 300, 400], "forward": {"rev-vdW-DF2_zero_point_change_to_the_top_eV": -0.01, "rev-vdW-DF2_prefactor_over_the_top_at_300_°C_per_s": "2.2e+12", "log10_rate_constant_per_s": {"rev-vdW-DF2": [2.8, 4.7, 6.0], "r²SCAN+rVV10": [0.8, 3.0, 4.6], "optB88-vdW": [3.0, 4.9, 6.1], "RPBE": [2.7, 4.4, 5.6], "range": [2.2, 1.9, 1.5], "range_without_RPBE": [2.2, 1.9, 1.5]}}, "backward": {"rev-vdW-DF2_zero_point_change_to_the_top_eV": 0.0, "rev-vdW-DF2_prefactor_over_the_top_at_300_°C_per_s": "1.7e+12", "log10_rate_constant_per_s": {"rev-vdW-DF2": [13.0, 13.1, 13.1], "r²SCAN+rVV10": [13.0, 13.1, 13.1], "optB88-vdW": [13.0, 13.1, 13.0], "RPBE": [13.0, 12.9, 12.8], "range": [0.0, 0.2, 0.3], "range_without_RPBE": [0.0, 0.0, 0.1]}}}, "in_rev-vdW-DF2": {"apart": {"HfI*": "Hf to 4 Hf and 2 Si; I to 1 Hf", "Hf*": "Hf to 4 Hf and 2 Si", "I*": "I to 1 Hf"}, "along_the_path": {"before": {"eV_against_the_top_on_the_structures_mesh": -0.71, "parting_Hf1–I2_Å": 2.71, "bonded": "Hf to 4 Hf and 2 Si"}, "top": {"eV_against_the_top_on_the_structures_mesh": 0.0, "parting_Hf1–I2_Å": 4.19, "bonded": "Hf to 4 Hf and 2 Si; I to 1 Hf"}, "after": {"eV_against_the_top_on_the_structures_mesh": -0.07, "parting_Hf1–I2_Å": 4.96, "bonded": "Hf to 4 Hf and 2 Si; I to 1 Hf"}}, "at_the_top": {"bonds_to_the_slab_Å": {"Hf1–Si(s)": [2.49, 2.72], "Hf1–Hf(s)": [3.09, 3.1, 3.25, 3.58], "I2–Hf(s)": [2.9]}, "bader_charge_e": -0.02, "bader_charges_e": {"Hf1": 0.54, "I2": -0.57}, "work_function_eV": {"clean": 4.4, "with_it": 4.19}, "d_band_centre_of_the_bonded_atoms_when_clean_eV": 1.41, "largest_move_of_a_slab_atom_Å": 0.45, "wavenumbers_cm-1": "24i 33 49 77 105 146", "structure_Å": "Hf1 0.00 0.00 1.32; I2 -3.56 -1.95 2.37; Si(s) -0.23 -0.03 -1.16; Hf(s) -2.88 0.01 -0.80; Hf(s) 2.16 1.18 -0.81; Hf(s) 1.60 -2.00 -0.41; Hf(s) -0.76 2.48 -0.39; Si(s) -1.07 -2.10 -0.05; Hf(s) -3.55 -3.21 -0.24"}}, "notes": ["In rev-vdW-DF2, r²SCAN+rVV10, optB88-vdW, RPBE the top lies below the reactants or the products, so the barrier is only the rise to the higher of those."], "run_times": ["a search for a fragment's poses with the learned potential PET-MAD (50 atoms): 123 s on 16 vCPUs (Intel Xeon).", "a search for a step's saddles with the learned potential PET-MAD (50 atoms): 325 s on 16 vCPUs (Intel Xeon).", "rev-vdW-DF2 search for a saddle and its ends in our DFT code, with the learned potential PET-MAD choosing the steps, 2 runs (50 atoms): 750 to 837 s each on 16 vCPUs (Intel Xeon).", "rev-vdW-DF2 relaxation of a slab in our DFT code (48 atoms): 69 s on 16 vCPUs (Intel Xeon).", "rev-vdW-DF2 single point on a slab in our DFT code, with a search for lower electronic states, 3 runs (48 to 50 atoms): 25 to 347 s each on 16 vCPUs (Intel Xeon).", "r²SCAN+rVV10 single point on a slab in our DFT code, with a search for lower electronic states, 2 runs (48 to 50 atoms): 90 to 137 s each on 16 vCPUs (AMD EPYC, Intel Xeon).", "optB88-vdW single point on a slab in our DFT code, with a search for lower electronic states, 2 runs (48 to 50 atoms): 33 to 50 s each on 16 vCPUs (AMD EPYC).", "RPBE single point on a slab in our DFT code, with a search for lower electronic states, 2 runs (48 to 50 atoms): 24 to 40 s each on 16 vCPUs (AMD EPYC).", "searches for saddles and their ends with a learned potential, and not DFT (50 atoms): 18 s on one shared H100.", "rev-vdW-DF2 force constants of an adsorbate by finite differences in our DFT code (50 atoms): 575 s on 16 vCPUs (Intel Xeon)."]}